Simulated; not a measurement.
{"formula": "VCo15Ni4", "space_group": "P4/mmm", "property": "orbital make-up of the electronic states", "method": {"name": "r²SCAN, with Löwdin's projections of the states", "program": "our DFT code", "known_error": "In our tests on 61 crystals, our DFT code and VASP agreed within 0.05 eV on a centre and 1 point on a share nine times in ten, but another choice of orbitals often changes a share by 10 to 60% of itself, and typically moves a centre by 0.1 eV, or by 0.3 for an early metal's d and 0.7 for a metal's p."}, "notes": ["Our DFT code projects the states on free atoms' orbitals, made orthogonal by Löwdin's method, and our own script averages over energy, so counts and shares are approximate.", "A shell's centre is the mean energy of the middle 80% of its filled states, over all its element's atoms, and its marks are the means around their 10% and 90% points. Its count includes its share of the bonds, so a formally empty shell has one too.", "Energies are from the Fermi level, and states are counted down to −12 eV, or −17 for V 3d. A shell may have gaps between its marks, so its centre is a mean and needn't be a level. Weight in a distant band can pull a mark far out, and the centre too.", "Densities of states are of both spins, and are converged to about 5%, except beside narrow peaks and in dips. Those at the Fermi level are averaged over about 0.1 eV, so beside a steep edge they take in its tail.", "The rest of the states lies in shells that aren't named, such as most elements' outer s, or in no orbital, as between the atoms. Most metals' empty p shells aren't projected on, so their neighbours' counts and shares take in part of that weight.", "The remaining notes are on the crystal's structure and ground state.", "r²SCAN puts the magnetic metals Cr, Fe and Co too low in energy beside many of their compounds, so one that has been made can seem unstable, most of all where that element is among its competing phases.", "r²SCAN can give a metal moments that are too large, or that the real one lacks, and can choose the wrong order."], "structure": {"cell": {"a": 3.502, "c": 17.575}, "sites": [["V", "1a", 0, 0, 0], ["Co", "1c", 0.5, 0.5, 0], ["Co", "2e", 0, 0.5, 0.5], ["Co", "2h", 0.5, 0.5, 0.2016], ["Co", "2h", 0.5, 0.5, 0.4003], ["Co", "4i", 0, 0.5, 0.1035], ["Co", "4i", 0, 0.5, 0.3014], ["Ni", "2g", 0, 0, 0.2025], ["Ni", "2g", 0, 0, 0.401]], "relaxed_in": "r²SCAN", "starting_structure": "a calculated one from the Alexandria database"}, "values": {"filled_shells": {"V 3d": {"electrons_per_atom": 3.9, "centre_eV": -2.73, "lower_mark_eV": -4.9, "upper_mark_eV": -0.5}, "Co 3d": {"electrons_per_atom": 7.7, "centre_eV": -2.94, "lower_mark_eV": -5.0, "upper_mark_eV": -1.0}, "Ni 3d": {"electrons_per_atom": 8.8, "centre_eV": -2.36, "lower_mark_eV": -4.5, "upper_mark_eV": -0.9}}, "states_at_the_fermi_level_per_eV_per_atom": 0.85, "mean_states_per_eV_per_atom_in_ranges_from_the_fermi_level": {"−1.5 to 0 eV": 1.12, "−0.3 to 0 eV": 0.85, "0 to 0.3 eV": 0.88, "0 to 1.5 eV": 1.18}, "shares_at_the_fermi_level_percent": {"Co 3d": 69, "Ni 3d": 17, "V 3d": 4, "the rest": 10}, "states_at_the_fermi_level_per_eV_per_atom_of_its_element": {"V 3d": 0.75, "Co 3d": 0.78, "Ni 3d": 0.71}}, "ground_state": {"method": "r²SCAN", "program": "our DFT code", "energy_above_hull_meV_per_atom": 50, "magnetic_order": "ferrimagnetic"}, "notes_on_the_results": {"notes": ["Within 1.5 eV of the Fermi level the density of states, per eV and atom and averaged over about 0.1 eV, is highest (2.30) at the lower end of that range. Within 1.5 eV of the Fermi level it is lowest (0.67) at the upper end of that range."]}, "run_times": {"this_property": ["Our DFT code, r²SCAN single point with density of states (20 atoms, 300 k-points, 1,444-point k-mesh for the density of states, spin-polarised): 4.0 min on 16 vCPUs (Intel Xeon)."]}}